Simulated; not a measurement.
{"formula": "CsZnAcF6", "space_group": "Imma", "property": "spin–orbit splittings at the band edges", "method": {"name": "r²SCAN with spin–orbit coupling", "program": "dft", "known_error": "In our tests on 11 semiconductors with no atom heavier than tellurium, r²SCAN's split-off energies were typically 5% under the measured ones (in Carrier and Wei, arXiv:cond-mat/0403409), while its gaps are usually too narrow, and its spin splittings have had only one test against measurement (Sakano et al., arXiv:1205.3005)."}, "notes": ["The bands, and so the gap, were made self-consistent with spin–orbit coupling, with no atom moved.", "The crystal has an inversion, which with time reversal keeps every level twofold, so no band's spins are split.", "Coordinates of k are in the reciprocal axes of the conventional cell.", "The remaining notes are on the crystal's structure and ground state.", "The gap of a halide in r²SCAN is typically 25 to 35% too narrow, by our tests."], "values": {"r²SCAN_gap_without_the_coupling_eV": 5.44, "r²SCAN_gap_with_the_coupling_eV": 5.44, "valence_top_at": "zone-boundary point k = (0, 0, 1)", "conduction_bottom_at": "Γ", "valence_spin_splitting_meV": 0, "valence_spin_splitting_coefficient_α_eV_Å": 0, "conduction_spin_splitting_meV": 0, "conduction_spin_splitting_coefficient_α_eV_Å": 0}, "structure": {"cell": {"a": 7.666, "b": 8.315, "c": 10.353}, "sites": [["Cs", "4e", 0, 0.25, 0.5818], ["Zn", "4c", 0.25, 0.25, 0.25], ["Ac", "4a", 0, 0, 0], ["F", "4e", 0, 0.25, 0.1681], ["F", "4e", 0, 0.25, 0.8762], ["F", "16j", 0.2263, 0.0749, 0.3828]], "relaxed_in": "r²SCAN", "starting_structure": "a calculated one from the Alexandria database"}, "ground_state": {"method": "r²SCAN", "program": "dft", "energy_above_hull_meV_per_atom": 87, "magnetic_order": "none"}, "notes_on_the_results": {"notes": ["Without the coupling, neither edge is a threefold level that lies clear of the other bands, so no split-off energy is given."]}, "run_times": {"this_property": ["r²SCAN+SOC single point with band energies (18 atoms, 3×3×3 k-mesh, with a search for the band edges over many further k-points): 8.3 min on 16 vCPUs (Intel Xeon)."]}}